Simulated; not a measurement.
{"formula": "Fe2SiO4", "space_group": "Pnma", "property": "the elastic constants, and the bulk, shear and Young's moduli, in a hybrid", "method": {"name": "small strains in a hybrid, starting from the crystal as relaxed in PBE0", "program": "dft", "run_in": "PBE0", "as_run": ["The DFT code strained the relaxed crystal in PBE0. Its stresses aren't corrected for its coarse k-mesh, since r²SCAN may not hold this insulator's state."], "in_general": "The crystal is strained slightly along each independent direction, in the hybrid that relaxed it and its own magnetic order. Each cell's atoms are relaxed on a coarse k-mesh, and r²SCAN's change of stress on a fine one corrects for that, except in a magnetic or correlated insulator, or where a strain nearly closes r²SCAN's gap. The moduli are Hill's means at 0 K. The DFT code relaxes the crystal and each strained cell's atoms, and gives the stresses. Our own scripts combine them and fit the constants."}, "notes": ["The DFT code strained the relaxed crystal in PBE0. Its stresses aren't corrected for its coarse k-mesh, since r²SCAN may not hold this insulator's state."], "values": {"bulk_modulus_in_GPa": 137, "shear_modulus_in_GPa": 45, "Young's_modulus_in_GPa": 123}, "structure": {"cell": {"a": 10.492, "b": 6.08, "c": 4.821}, "sites": [["Fe", "4a", 0, 0, 0], ["Fe", "4c", 0.2194, 0.25, 0.4855], ["Si", "4c", 0.4028, 0.25, 0.9304], ["O", "4c", 0.0464, 0.25, 0.7096], ["O", "4c", 0.4089, 0.25, 0.2674], ["O", "8d", 0.1656, 0.5357, 0.2905]], "relaxed_in": "PBE0", "starting_structure": "a measured one from the Crystallography Open Database"}, "notes_on_the_results": {"notes": ["Elastic constants in GPa (atoms relaxed under strains of about 1%, x along a and y in the plane of a and b): C₁₁ = 171, C₁₂ = 96.0, C₁₃ = 92.5, C₂₂ = 249, C₂₃ = 97.1, C₃₃ = 268, C₄₄ = 43.7, C₅₅ = 56.1, C₆₆ = 19.1.", "A polycrystal, by Hill's mean: bulk modulus 137 GPa, shear modulus 45.3 GPa, Young's modulus 123 GPa, Poisson's ratio 0.35."]}, "run_times": {"this_calculation": ["PBE0 relaxation in a fixed cell for the elastic constants, 7 runs (28 atoms, 32 k-points, spin-polarised): from 40 min (3 steps) to 3.7 h (11 steps) on 16 vCPUs, summing to 15 h."]}}